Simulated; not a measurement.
{"formula": "La2TiZnAs2O2", "space_group": "P-4m2", "property": "relaxed structure and formation energy", "method": {"name": "r²SCAN", "program": "dft", "known_error": "On compounds other than oxides and halides in our tests, it missed measured formation enthalpies by 0.06 eV per atom and volumes by 1.6% on average. Its competing phases and elements may have used any of our builds. Put on one zero, their energies agreed within 0.13 meV per atom in nine of ten, but about one magnetic run in fifty ended in another state."}, "notes": ["A learned potential took the relaxation's first steps, and DFT finished it. No distortion of lower symmetry was looked for, except any that an order of spins or orbitals brings, so the crystal may be unstable against one.", "The hull is built from a list of measured and predicted phases of these elements, in the same method. Most of those were relaxed by a learned potential and then loosely by DFT, which in a few left the potential's cell as it was.", "In our tests the cohesive energies of 22 transition metals missed by 0.4 eV per atom on average, and a compound carries its elements' errors in proportion.", "The states at the Fermi level are averaged over about 0.1 eV.", "A label such as O1 counts that element's sites, in the structure's order.", "Our list of phases has no other structure of this formula, so none was compared."], "caution": "Some of these results are doubtful; see the notes after them.", "structure": {"cell": {"a": 4.093, "c": 9.235}, "sites": [["La", "2g", 0, 0.5, 0.3687], ["Ti", "1a", 0, 0, 0], ["Zn", "1b", 0.5, 0.5, 0], ["As", "2g", 0, 0.5, 0.832], ["O", "1c", 0.5, 0.5, 0.5], ["O", "1d", 0, 0, 0.5]], "relaxed_in": "r²SCAN", "before_relaxation": {"source": "a calculated one from the Open Quantum Materials Database", "space_group": "P-4m2", "cell": {"a": 4.085, "c": 9.155}, "sites": [["La", "2g", 0, 0.5, 0.3677], ["Ti", "1a", 0, 0, 0], ["Zn", "1b", 0.5, 0.5, 0], ["As", "2g", 0, 0.5, 0.8291], ["O", "1c", 0.5, 0.5, 0.5], ["O", "1d", 0, 0, 0.5]]}}, "values": {"formation_energy_eV_per_atom": -2.131, "energy_above_hull_meV_per_atom": 94, "cohesive_energy_eV_per_atom": 5.31, "band_gap_eV": 0.0, "states_at_fermi_level_per_eV_per_atom": 0.48, "unenhanced_sommerfeld_coefficient_mJ_per_K2_per_mol_of_atoms": 1.13, "density_g_per_cm3": 6.15, "volume_Å3_per_atom": 19.34, "magnetic_order": "antiferromagnetic", "kind_of_order_is_decided_in_this_method": true, "net_moment_μB_per_formula_unit": 0.0, "dimensions_of_bonding": 3, "is_polar": false, "nearest_neighbours_Å": {"La–O": 2.38, "Ti–As": 2.57, "Zn–As": 2.57}, "neighbours": {"La": "4 O at 2.38 Å and 4 As at 3.44 Å [LaO₄As₄ square antiprism]", "Ti": "4 As at 2.57 Å and 4 Zn at 2.89 Å [TiAs₄ tetrahedron]", "Zn": "4 As at 2.57 Å and 4 Ti at 2.89 Å [ZnAs₄ tetrahedron]", "As": "2 Ti at 2.57 Å, 2 Zn at 2.57 Å and 4 La at 3.44 Å", "O1": "4 La at 2.38 Å", "O2": "4 La at 2.38 Å"}, "shortest_distances_of_other_pairs_Å": {"La–La": 3.78, "La–Ti": 3.97, "La–Zn": 3.97}, "lowest_mixture_of_other_formulas": [{"formula": "La5Ti5O17", "space_group": "P2_1/c", "share_of_atoms": 0.321, "formation_energy_eV_per_atom": -3.624}, {"formula": "LaAs", "space_group": "Fm-3m", "share_of_atoms": 0.274, "formation_energy_eV_per_atom": -1.838, "structure_is_from": "the Materials Project"}, {"formula": "LaZnAsO", "space_group": "P4/nmm", "share_of_atoms": 0.191, "formation_energy_eV_per_atom": -2.086, "structure_is_from": "the Materials Project"}, {"formula": "TiAs", "space_group": "P6_3/mmc", "share_of_atoms": 0.131, "formation_energy_eV_per_atom": -1.06, "structure_is_from": "the Materials Project"}, {"formula": "LaZn13", "space_group": "Fm-3c", "share_of_atoms": 0.083, "formation_energy_eV_per_atom": -0.249, "structure_is_from": "the Materials Project"}], "energy_above_that_mixture_meV_per_atom": 94}, "notes_on_the_results": {"notes": ["Through its 4 As and 4 O, La shares faces with 4 La, edges with 4 La, 2 Ti and 2 Zn, and corners with 4 La, 4 Ti and 4 Zn. Through its 4 As, Ti shares edges with 4 La and 4 Zn, and corners with 8 La and 4 Ti (Ti–As–Ti 106°). Through its 4 As, Zn shares edges with 4 La and 4 Ti, and corners with 8 La and 4 Zn (Zn–As–Zn 106°).", "The formation energy is relative to double hcp La, ω-Ti (lower in r²SCAN than its usual form), hcp Zn, black As (not its usual form) and O₂ molecules.", "DFT often gives a metal weak moments that the real one lacks, so this one's may not be real.", "In its magnetic order, a distortion shifts atoms by up to 0.01 Å, which is averaged out in the structure that is given."]}, "run_times": {"relaxation_and_ground_state": ["The learned potential PET-MAD, first guess at the structure, which DFT may not use (8 atoms): 15 s on 4 vCPUs (AMD EPYC).", "r²SCAN single point, 12 runs: from 10 s (8 atoms, 196 k-points, light settings) to 42 s (8 atoms, 576 k-points, spin-polarised) on 4 vCPUs (AMD EPYC), summing to 4.8 min.", "r²SCAN single point, 6 runs (spin-polarised): from 13 s (16 atoms, 108 k-points, light settings) to 84 s (32 atoms, 144 k-points) on 16 vCPUs (AMD EPYC), summing to 3.1 min.", "r²SCAN relaxation, 4 runs (spin-polarised, 5 steps): from 13 s (8 atoms, 256 k-points) to 2.5 min (32 atoms, 60 k-points) on 16 vCPUs (AMD EPYC), summing to 3.5 min.", "r²SCAN single point with band energies (16 atoms, 288 k-points, bands at 138 k-points, spin-polarised): 81 s on 16 vCPUs (AMD EPYC).", "Together these used 2.4 vCPU-hours."]}}